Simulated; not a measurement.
{"formula": "Rb2NaYbF6", "space_group": "R-3", "property": "magnetic ground state among collinear orders", "method": {"name": "r²SCAN", "program": "dft", "known_error": "On compounds of Ce, Yb and the actinides in our tests, it told rightly whether a magnet has a net moment or is an antiferromagnet in 29 of 41, and gave moments to 30 of 43 that have no magnetic order. Its competing phases and elements may have used any of our builds. Put on one zero, their energies agreed within 0.13 meV per atom in nine of ten, but about one magnetic run in fifty ended in another state."}, "notes": ["The moments are spins alone, and a site's is that within a sphere whose radius is about 0.4 of its atom's shortest bond.", "The values with spin–orbit coupling rest on a further run, with no atom moved and the spins started along c. All the others leave it out.", "r²SCAN binds trivalent Yb too weakly, by about 0.6 eV for each Yb atom beyond its usual error, and divalent YbCl₂ by 0.4, in our tests against measurement. It also puts Yb's filled 4f levels too high, which narrows the gap of a compound of divalent Yb or closes it.", "Beside the open 4f shell of trivalent Ce, Eu or Yb, the gap in r²SCAN usually opens at the 4f levels, and was 4 to 8 times too narrow in our tests on five oxides.", "With spin–orbit coupling a gap in r²SCAN is usually too narrow, so it needn't be nearer the real one than the gap without."], "caution": "Some of these results are doubtful; see the notes after them.", "structure": {"cell": {"a": 6.221, "c": 15.1}, "sites": [["Rb", "6c", 0, 0, 0.2489], ["Na", "3a", 0, 0, 0], ["Yb", "3b", 0, 0, 0.5], ["F", "18f", 0.0089, 0.4829, 0.247]], "relaxed_in": "r²SCAN", "starting_structure": "a guess, made by putting other elements into another crystal's structure, and relaxing or resizing it with learned potentials"}, "values": {"magnetic_order": "antiferromagnetic", "kind_of_order_is_decided_in_this_method": true, "net_moment_μB_per_formula_unit": 0.0, "site_moments_μB": {"Yb": [0.96, -0.96]}, "with_spin_orbit": {"sizes_of_spin_moments_μB": {"Yb": 0.89}}, "without_it_on_the_same_k_points": {"sizes_of_spin_moments_μB": {"Yb": 0.96}}, "list_of_orders": [{"order": "the ground state's order (spins opposed in half of the Yb–Yb pairs at 6.19 Å and half at 6.21 Å)", "energy_meV_per_magnetic_atom": -3.9}, {"order": "parallel spins", "energy_meV_per_magnetic_atom": 0}, {"order": "spins opposed in all of the Yb–Yb pairs at 6.19 Å and half at 6.21 Å", "energy_meV_per_magnetic_atom": 0.0}, {"order": "spins opposed in none of the Yb–Yb pairs at 6.19 Å and all at 6.21 Å", "energy_meV_per_magnetic_atom": 0.0}]}, "ground_state": {"method": "r²SCAN", "program": "dft", "energy_above_hull_meV_per_atom": 0}, "notes_on_the_results": {"notes": ["By their coarse meshes of k-points, the list's energies can be several meV off.", "The crystal's relaxation began in space group I4/m with 10 atoms in the primitive cell, and didn't keep that symmetry.", "Spins are opposed in 1/3 of the Yb–Yb pairs at 6.18 Å and in 2/3 at 6.22 Å. The spins form alternating (101) layers, 5.1 Å apart. With its spins parallel, the net moment is 1.00 μB per formula unit, which counts the spin outside the spheres too.", "This is the lowest state found from 11 collinear starts. The list's distances and energies, per Yb, are from rougher runs with fewer k-points, on one structure from earlier in the search, far from the final one. With the two compared states relaxed and with the full k-points, this state lies 6.5 meV per Yb below parallel spins.", "The starting structure's symmetry leaves electrons in a partly filled degenerate level, so strains that split it were tried too, and led to this state. Parallel spins weren't found with the same distortion, so the small difference between the two may hold more than a coupling of the spins.", "Spin–orbit coupling, which the search of orders leaves out, splits an f shell's levels by itself, so the real crystal may gain nothing by distorting."]}}